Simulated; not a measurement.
{"formula": "La6SnBi", "space_group": "P4/mmm", "property": "relaxed structure and formation energy", "method": {"name": "r²SCAN", "program": "our DFT code", "known_error": "On alloys and other crystals with few anions or none in our tests, it missed measured formation enthalpies by 0.05 eV per atom and volumes by 1.5% on average. Its competing phases and elements may have used any of our builds. Put on one zero, their energies agreed within 0.13 meV per atom in nine of ten, but about one magnetic run in fifty ended in another state."}, "notes": ["A learned potential took the relaxation's first steps, and DFT finished it. No distortion of lower symmetry was looked for, except any that an order of spins or orbitals brings, so the crystal may be unstable against one.", "The values with spin–orbit coupling rest on a further run, with no atom moved. All the others leave it out. In our tests on six compounds, our DFT code and VASP differed by 0.01 eV per atom on average in the coupling's effect on the formation energy.", "The hull is built from a list of measured and predicted phases of these elements, in the same method. Most of those were relaxed by a learned potential and then loosely by DFT, which in a few left the potential's cell as it was.", "Without spin–orbit coupling, which lowers free atoms of Tl, Pb, Bi and Po, the cohesive energy is too high.", "The states at the Fermi level are averaged over about 0.1 eV.", "A label such as La1 counts that element's sites, in the structure's order.", "The formation energy is relative to double hcp La, grey Sn and rhombohedral Bi.", "Our list of phases has no other structure of this formula, so none was compared.", "r²SCAN puts grey tin, the reference for Sn, about 0.1 eV per atom too far below white tin, the metal (against the real difference in Mehl et al., arXiv:2010.07168). So a metal's formation energy can be about 0.1 eV too high for each Sn atom, as our fit to measured intermetallics also finds, with a wide scatter. That changes its energy above the hull only where elemental Sn is a competing phase."], "structure": {"cell": {"a": 5.055, "c": 10.117}, "sites": [["La", "1a", 0, 0, 0], ["La", "1b", 0, 0, 0.5], ["La", "4i", 0, 0.5, 0.246], ["Sn", "1c", 0.5, 0.5, 0], ["Bi", "1d", 0.5, 0.5, 0.5]], "relaxed_in": "r²SCAN", "before_relaxation": {"source": "a calculated one from the Alexandria database", "space_group": "P4/mmm", "cell": {"a": 5.052, "c": 10.106}, "sites": [["La", "1a", 0, 0, 0], ["La", "1b", 0, 0, 0.5], ["La", "4i", 0, 0.5, 0.2462], ["Sn", "1c", 0.5, 0.5, 0], ["Bi", "1d", 0.5, 0.5, 0.5]]}}, "values": {"formation_energy_eV_per_atom": -0.582, "energy_above_hull_meV_per_atom": 40, "cohesive_energy_eV_per_atom": 4.22, "band_gap_eV": 0.0, "states_at_fermi_level_per_eV_per_atom": 1.31, "unenhanced_sommerfeld_coefficient_mJ_per_K2_per_mol_of_atoms": 3.1, "density_g_per_cm3": 7.46, "volume_Å3_per_atom": 32.31, "magnetic_order": "none", "list_of_orders": [{"order": "parallel spins (0.2 μB on La)", "energy_meV_per_magnetic_atom": 0}, {"order": "no moments", "energy_meV_per_magnetic_atom": 8.0}], "formation_energy_with_spin_orbit_eV_per_atom": -0.57, "band_gap_with_spin_orbit_eV": 0.0, "states_at_fermi_level_with_spin_orbit_per_eV_per_atom": 1.3, "dimensions_of_bonding": 3, "is_polar": false, "nearest_neighbours_Å": {"La–La": 3.55, "La–Sn": 3.55, "La–Bi": 3.57}, "neighbours": {"La1": "8 La at 3.55 Å and 4 Sn at 3.57 Å [cuboctahedron]", "La2": "4 Bi at 3.57 Å and 8 La at 3.60 Å", "La3": "8 La (2 at 3.55, 4 at 3.57 and 2 at 3.60 Å), 2 Sn at 3.55 Å and 2 Bi at 3.60 Å [cuboctahedron]", "Sn": "12 La (8 at 3.55 and 4 at 3.57 Å) [cuboctahedron]", "Bi": "12 La (4 at 3.57 and 8 at 3.60 Å) [cuboctahedron]"}, "lowest_mixture_of_other_formulas": [{"formula": "La3Sn", "space_group": "Pm-3m", "share_of_atoms": 0.5, "formation_energy_eV_per_atom": -0.556, "structure_is_from": "the Materials Project"}, {"formula": "La2Bi", "space_group": "I4/mmm", "share_of_atoms": 0.375, "formation_energy_eV_per_atom": -0.917, "structure_is_from": "the Materials Project"}, {"formula": "La", "share_of_atoms": 0.125}], "energy_above_that_mixture_meV_per_atom": 40}, "notes_on_the_results": {"notes": ["The relaxed crystal is itself among the listed phases, one from Alexandria.", "This is the lowest state found from eight collinear starts. The list's distances and energies, per magnetic atom, are from rougher runs with fewer k-points, on the structure relaxed from parallel spins. With the two compared states relaxed and with the full k-points, this state lies 0.5 meV per magnetic atom below the state without moments. The atoms that count as magnetic here are 1/6 of the La."]}, "run_times": {"relaxation_and_ground_state": ["The learned potential PET-MAD, first guess at the structure, which DFT may not use (8 atoms): 16 s on 4 vCPUs (AMD EPYC).", "Our DFT code, r²SCAN single point, 15 runs: from 12 s (8 atoms, 128 k-points, light settings) to 2.1 min (8 atoms, 384 k-points, spin-polarised) on 4 vCPUs (AMD EPYC), summing to 9.8 min.", "Our DFT code, r²SCAN single point, 4 runs (16 atoms, 64 k-points, spin-polarised, light settings): 13 to 16 s each on 16 vCPUs (AMD EPYC), summing to 61 s.", "Our DFT code, r²SCAN relaxation, 2 runs (8 atoms, 4 steps): 10 s (384 k-points) and 21 s (150 k-points, spin-polarised) on 16 vCPUs (AMD EPYC).", "Our DFT code, r²SCAN relaxation (8 atoms, 144 k-points, 4 steps): 14 s on 4 vCPUs (AMD EPYC).", "Our DFT code, r²SCAN single point with band energies (8 atoms, 192 k-points, bands at 108 k-points): 9 s on 16 vCPUs (AMD EPYC).", "Our DFT code, r²SCAN single point with density of states (8 atoms, 64 k-points, 512-point k-mesh for the density of states): 22 s on 4 vCPUs (AMD EPYC).", "Our DFT code, r²SCAN+SOC single point with density of states (8 atoms, 64 k-points, 512-point k-mesh for the density of states): 25 s on 16 vCPUs (AMD EPYC).", "Together these used 76 vCPU-minutes."]}}